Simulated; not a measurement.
{"formula": "BaCu4Al2", "space_group": "I4/mcm", "property": "electric field gradients and quadrupole couplings", "method": {"name": "r²SCAN", "program": "dft", "known_error": "In our tests on 74 crystals, 83 quadrupole couplings of various elements lay typically 10% from the measured ones, and within 25% four times in five, though small ones can be far off."}, "notes": ["The gradients are for atoms at rest. Vzz is the tensor's principal value of largest size. A coupling is the size of eQVzz/h, for the isotope's tabulated quadrupole moment Q (Stone, IAEA, INDC(NDS)-0833, 2021)."], "caution": "Some of these results are doubtful; see the notes after them.", "values": {"sites": {"Ba": {"Vzz_1e21_V_per_m2": 23.7, "asymmetry": 0.0, "isotope": "137Ba", "quadrupole_coupling_size_MHz": 135, "highest_NQR_line_MHz": 67.5}, "Cu": {"Vzz_1e21_V_per_m2": -2.68, "asymmetry": 0.35, "Vzz_axis": "along its bonds to Al and Cu", "isotope": "63Cu", "quadrupole_coupling_size_MHz": 14.3, "highest_NQR_line_MHz": 7.28}, "Al": {"Vzz_1e21_V_per_m2": -2.06, "asymmetry": 0.14, "isotope": "27Al", "quadrupole_coupling_size_MHz": 7.29, "highest_NQR_line_MHz": 2.18}}}, "structure": {"cell": {"a": 8.009, "c": 7.511}, "sites": [["Ba", "4a", 0, 0, 0.25], ["Cu", "16l", 0.1386, 0.6386, 0.1616], ["Al", "8h", 0.349, 0.849, 0]], "relaxed_in": "r²SCAN", "starting_structure": "a calculated one from the Alexandria database"}, "ground_state": {"method": "r²SCAN", "program": "dft", "energy_above_hull_meV_per_atom": 64, "magnetic_order": "none"}, "notes_on_the_results": {"notes": ["By Löwdin's projections, Cu's d orbitals hold 9.73 electrons, and dxy + dx²−y² − (dxz + dyz)/2 − dz² is +0.03, with z along the axis of Vzz. These counts move charge from anions to cations, so they compare only between sites with like neighbours, and to about 0.03 electron. A positive imbalance makes Vzz more positive, but uneven p orbitals, which aren't counted, often outweigh it.", "At Ba and Al, a coarser mesh of k-points may change the gradient by up to a quarter, or by 0.04 × 10²¹ V/m² where it is small."]}, "run_times": {"this_property": ["r²SCAN single point with electric field gradients (14 atoms, 768 k-points): 16 s on 16 vCPUs (Intel Xeon).", "r²SCAN single point with electric field gradients (14 atoms, 360 k-points): 30 s on 4 vCPUs (Intel Xeon).", "r²SCAN single point (14 atoms, 360 k-points): 74 s on 4 vCPUs (Intel Xeon).", "Together these used 11 vCPU-minutes."]}}